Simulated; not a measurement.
{"formula": "ScBO3", "space_group": "R-3c", "property": "point defect", "of": {"defect": "Eu on Sc's site"}, "method": {"name": "HSE06 supercell at one k-point, with the atoms held where r²SCAN left them after a search in PBEsol, and corrected for its size", "program": "VASP 6.6.1, with our DFT code for the band gap and the permittivities, and pydefect 0.10.1 for the correction", "known_error": "Levels of a 4f shell weren't checked against measurement, but in r²SCAN Eu's lay 1.1 and 2.9 eV nearer the valence band, in two crystals, than an empirical model of spectra puts them."}, "notes": ["Charges from +2 to −2 were calculated, in a supercell of 80 atoms whose images lie 9.5 Å apart. There, at one mean-value k-point, away from Γ, VASP relaxed 14 defect structures with PBEsol, and then, with r²SCAN, the best at each charge that the defect held. A relaxation stops, often at its first step in the second functional, once it is predicted to gain under 4 meV more in the first or 8 meV in the second, and that gain is counted. One that runs out of steps may have up to 50 meV left. The size correction (after Kumagai and Oba) uses a static permittivity of 12.6 to 13.4 by axis.", "Where Eu has a partly filled d or f shell, its levels are less sure, since its structures and spins are r²SCAN's, and a hybrid too can misplace such a shell. Spin–orbit coupling is left out, though it is strong in the f shell of Eu.", "Each charge's spin was set by Hund's rule. An electron that might trap itself beside it wasn't sought. Only the nearest neighbours are listed, so longer bonds may be left out.", "The remaining notes are on the crystal's structure and ground state.", "The gap in r²SCAN is typically 20 to 30% too narrow, by our tests."], "caution": "Some of these results are doubtful; see the notes after them.", "structure": {"cell": {"a": 4.763, "c": 15.302}, "sites": [["Sc", "6b", 0, 0, 0], ["B", "6a", 0, 0, 0.25], ["O", "18e", 0.2893, 0, 0.25]], "relaxed_in": "r²SCAN", "starting_structure": "a measured one from the Crystallography Open Database"}, "values": {"host_band_gap_eV": 6.3, "stable_charges": null, "transition_levels": [{"charges": "+1/0", "above_valence_band_eV": null, "below_conduction_band_eV": null}, {"charges": "0/-1", "above_valence_band_eV": 4.68, "below_conduction_band_eV": 1.62}]}, "ground_state": {"method": "r²SCAN", "program": "our DFT code", "energy_above_hull_meV_per_atom": 0, "magnetic_order": "none"}, "notes_on_the_results": {"notes": ["VASP then ran HSE06 on three of the defect's structures and on the perfect cell, with the atoms held. Those are the states that were stable in r²SCAN or might become so, and the hybrid hasn't tested any other charge. The valence-band top is the perfect cell's highest level, moved by r²SCAN's step from its k-point to the true top, and the gap of 6.3 eV is HSE06's by our DFT code.", "A carrier is widely spread in the hybrid. In so small a cell its exchange with itself and the size correction then make its level too deep, so that isn't settled.", "As the Fermi level rises through the gap, the defect's charge seems to go from +1 to 0, then −1. (+1/0) isn't settled, and came out 0.11 eV above the valence-band top and 6.19 eV below the conduction-band bottom. (0/−1) lies 4.68 eV above the valence-band top and 1.62 eV below the conduction-band bottom.", "Counting from the valence-band top, the study from r²SCAN's energies, in the same gap, has (+1/0) at 1.08 eV; (0/−1) at 4.27 eV.", "At a charge of 0, with six unpaired electrons and 99% of the atoms' spin on one Eu, it has 6 O at 2.29 Å, where Sc had 6 O at 2.13 Å. At a charge of −1, with seven unpaired electrons and 99% of the atoms' spin on one Eu, it has 6 O at 2.37 Å, where Sc had 6 O at 2.13 Å. At a charge of +1, with five unpaired electrons and 85% of the atoms' spin on one Eu, it has 6 O at 2.26 Å, where Sc had 6 O at 2.13 Å.", "At a charge of +1 a carrier has a wide orbital, which in so small a cell gains up to 0.16 eV too much by exchange with itself, so it may be bound that much less.", "HSE06 often makes so wide a gap too narrow, by a few tenths of an eV or, in the widest, by over 2 eV, so levels may lie further from one edge or both than is given, and one just inside the true gap may be missed."]}, "run_times": {"this_property": ["Our DFT code, r²SCAN single point (10 atoms, 108 k-points): 5 s on 4 vCPUs (AMD EPYC).", "Our DFT code, HSE06 single point with band energies (10 atoms, 4×4×4 k-mesh, bands at 1 k-point): 11 s on 16 vCPUs (AMD EPYC).", "Our DFT code, r²SCAN single point with band energies (10 atoms, 196 k-points, bands at 4 k-points): 7 s on 4 vCPUs (AMD EPYC).", "Our DFT code, r²SCAN DFPT Γ-point phonons, permittivity and Born charges with their ground state (10 atoms, 108 k-points, further k-points of its own for the field's response): 11 s on 16 vCPUs (AMD EPYC).", "pydefect, finite-size charge corrections, 18 runs: 2 to 4 s each on 4 vCPUs, summing to 44 s.", "Its runs, timed or not, include those on the perfect crystal, and the semilocal search for the defect's structures."]}}